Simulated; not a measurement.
{"formula": "Ba2AlSn2", "space_group": "C2/m", "property": "vacancy", "of": {"defect": "Al vacancy", "ends_as": "Sn on Al's site beside a vacancy of Sn", "charge": 0}, "method": {"name": "r²SCAN supercell, relaxed in a fixed cell", "program": "dft", "known_error": "In 25 pure metals the vacancy's energy was 0.3 eV from the measured one on average and up to 1.1 eV off; no alloy or metallic compound was checked, and of magnetic compounds only two oxides, whose O vacancies were 0.3 and 0.9 eV too high."}, "notes": ["It is in a supercell of 50 atoms that repeats every 12.6 Å.", "Its cell was run without spin, so no moment was looked for.", "In the compound the chemical potential of Al is at most its element's, and wherever it is lower, the vacancy costs less by as much.", "The values leave out spin–orbit coupling."], "structure": {"cell": {"a": 13.147, "b": 4.63, "c": 12.56, "beta": 108.87}, "sites": [["Ba", "4i", 0.0888, 0, 0.4065], ["Ba", "4i", 0.3058, 0, 0.8609], ["Al", "4i", 0.4193, 0, 0.1827], ["Sn", "4i", 0.0385, 0, 0.9045], ["Sn", "4i", 0.3502, 0, 0.3571]], "relaxed_in": "r²SCAN", "starting_structure": "a calculated one from the Alexandria database"}, "values": {"formation_energy_with_its_atom_put_in_its_element_eV": 0.48, "the_same_with_no_atom_moved_eV": 1.0, "element_as": "fcc Al (space group Fm-3m)", "change_of_net_moment_muB": null}, "ground_state": {"method": "r²SCAN", "program": "dft", "energy_above_hull_meV_per_atom": 64, "magnetic_order": "none"}, "notes_on_the_results": {"notes": ["Relaxing moves the nearest atoms: 3 Sn by between 2.30 Å inwards and 0.05 Å outwards. One Sn atom moves into the empty site and leaves its own, so the defect is an antisite beside a vacancy of Sn. The distances that shorten by 0.4 Å or more, to under 3.6 Å, are 2 Sn–Sn from 4.63 to 2.91 Å.", "A learned potential (PET-OMat) gave DFT its first guess. It also pushed the atoms around this vacancy to look for other minima, and the lowest that it reached in that way led DFT to the form that counts. Such a search can miss a still lower one. Also relaxed: the same site from its first guess, 0.32 eV higher (its largest move is Sn's 0.14 Å). That comparison is only on the relaxation's coarser k-points."]}, "run_times": {"this_property": ["The learned potential PET-OMat, relaxations of a supercell with a vacancy (49 atoms, 1 defect position): 22 s on 16 vCPUs (Intel Xeon).", "r²SCAN relaxation in a fixed cell, 3 runs (12 k-points, 5 steps): from 70 s (50 atoms) to 88 s (49 atoms) on 16 vCPUs (Intel Xeon), summing to 4.0 min.", "r²SCAN single point, 4 runs: from 51 s (49 atoms, 12 k-points) to 3.1 min (50 atoms, 96 k-points) on 16 vCPUs (Intel Xeon), summing to 8.0 min.", "r²SCAN single point (10 atoms, 60 k-points): 18 s on 4 vCPUs (Intel Xeon).", "Together these used 3.3 vCPU-hours.", "Its runs, timed or not, include those on the perfect crystal, but not any shared ones behind its element's energy."]}}